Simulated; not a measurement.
{"formula": "ZrCuGe2", "space_group": "P4/nmm", "property": "dilute substitutional solute", "of": {"solute": "As"}, "method": {"name": "r²SCAN supercell, relaxed in a fixed cell and corrected for its strain", "program": "dft", "known_error": "In pure non-magnetic metals, plain r²SCAN missed 22 measured heats of solution by 0.13 eV on average and up to 0.5, 32 changes of volume by 0.6 Å³ and up to 3.8, with transition metals' the worst, and 18 bindings with a vacancy by 0.07 eV and up to 0.2, and all three heats at saturation were 0.3 to 0.7 eV too high; no compound was checked."}, "notes": ["One atom of As took the place of one of Ge or Cu or Zr in a supercell of 64 atoms that repeats every 10.7 Å, and the atoms were relaxed in the fixed cell. Each of four unlike sites was calculated.", "An element's sites are numbered in the order in which the structure lists them."], "caution": "Some of these results are doubtful; see the notes after them.", "values": {"replaces": "Ge", "site": ["Ge", "2c", 0.25, 0.25, 0.8293], "heat_of_solution_from_its_element_eV": -0.83, "chemical_potential_of_the_replaced_atom_for_that_heat_from_its_element_eV": -0.12, "heat_of_solution_at_saturation_eV": -0.08, "change_of_volume_Å3_per_solute_atom": -0.1}, "structure": {"origin_choice": 2, "cell": {"a": 3.788, "c": 9.2}, "sites": [["Zr", "2c", 0.25, 0.25, 0.2624], ["Cu", "2a", 0.75, 0.25, 0], ["Ge", "2b", 0.75, 0.25, 0.5], ["Ge", "2c", 0.25, 0.25, 0.8293]], "relaxed_in": "r²SCAN", "starting_structure": "a calculated one from the Materials Project"}, "ground_state": {"method": "r²SCAN", "program": "dft", "energy_above_hull_meV_per_atom": 0, "magnetic_order": "none"}, "notes_on_the_results": {"notes": ["Its heat of solution on Ge2 is −0.83 eV, counted from black As (space group Cmce, not its usual form), so dissolving it gives off heat. That is for the growth of the host that favours the solute most, with a chemical potential, counted from the element at 0 K, of −0.12 eV for Ge, in equilibrium with solid ZrCuGe from the Materials Project. The heat would be −0.64 eV on Ge1, 0.73 eV on Cu and 2.47 eV on Zr, in the growth that favours each. So those differences needn't be site preferences. The As prefers the site of Ge2 to that of Cu by 1.68 eV where the host is grown poorest in Ge, the site of Ge2 to that of Cu by 1.44 eV where it is poorest in Cu, and the site of Ge2 to that of Cu by 1.56 eV where it is poorest in Zr. At saturation the heat on Ge2 is −0.08 eV, with chemical potentials, counted from the elements at 0 K, of −0.63 eV for As and 0.00 eV for Ge, in equilibrium with elemental Cu, elemental Ge and solid ZrAs from the Materials Project. With little or no cost even then, it may dissolve far beyond the dilute limit, or form a compound that isn't listed.", "With the As on Ge2, relaxing moves the nearest atoms: 4 Cu by 0.01 Å outwards; 4 Zr by 0.02 Å inwards. The As stays on the site, and as nearest neighbours has 4 Cu at 2.47 Å and 4 Zr at 2.79 Å. By the cell's stress and the host's bulk modulus, each atom of As would hardly change the crystal's volume, by −0.1 Å³. This state has no moments, and no run started with one on the solute.", "On Ge1 the As would change the volume by +0.6 Å³, and has 4 Ge at 2.71 Å and 4 Zr at 2.87 Å. On Cu it would change the volume by +2.9 Å³, and has 4 Cu at 2.64 Å, 4 Ge at 2.68 Å and 4 Zr at 3.07 Å. On Zr it would change the volume by +7.6 Å³, ends 0.83 Å off the site, and has 5 Ge at 2.47 to 2.89 Å.", "No site between the atoms was calculated. Each cell was relaxed again after the As had been pushed 0.3 Å off its place, so that no symmetry could hold it. That lowered the cell's energy by 0.12 eV for the lone As on Zr, and the results above are for that form. A lower form may still have been missed. Zero-point motion and the entropy of vibrations are left out."]}, "run_times": {"this_property": ["Choice of a supercell: 4 s on 16 vCPUs (AMD EPYC).", "r²SCAN single point, 3 runs (8 atoms, 1,024 k-points): 16 to 18 s each on 4 vCPUs (AMD EPYC), summing to 52 s.", "r²SCAN single point, 10 runs (64 atoms): from 38 s (16 k-points, spin-polarised) to 4.9 min (128 k-points) on 16 vCPUs (AMD EPYC), summing to 16 min.", "r²SCAN relaxation in a fixed cell, 13 runs (64 atoms, 16 k-points): from 28 s (4 steps) to 99 s (8 steps) on 16 vCPUs, summing to 12 min.", "Together these used 7.6 vCPU-hours.", "Its runs, timed or not, include those on the perfect crystal, but not any shared ones behind its elements' energies and its competing phases."]}}